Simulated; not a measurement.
{"formula": "SrAs2O6", "space_group": "C2/c", "property": "orbital make-up of the electronic states", "method": {"name": "r²SCAN, with Löwdin's projections of the states", "program": "our DFT code", "known_error": "In our tests on 61 crystals, our DFT code and VASP agreed within 0.05 eV on a centre and 1 point on a share nine times in ten, but another choice of orbitals often changes a share by 10 to 60% of itself, and typically moves a centre by 0.1 eV, or by 0.3 for an early metal's d and 0.7 for a metal's p."}, "notes": ["Our DFT code projects the states on free atoms' orbitals, made orthogonal by Löwdin's method, and our own script averages over energy, so counts and shares are approximate.", "A shell's centre is the mean energy of the middle 80% of its filled states, over all its element's atoms, and its marks are the means around their 10% and 90% points. Its count includes its share of the bonds, so a formally empty shell has one too.", "What a shell has below the lowest energy that is counted, as in the 2s bands of N, O and F, is left out, so its count can be short.", "Energies are from the valence-band top, and states are counted down to −12 eV, or −17 for As 4s. A shell may have gaps between its marks, so its centre is a mean and needn't be a level. Weight in a distant band can pull a mark far out, and the centre too.", "The shares of the highest filled and the lowest empty state are means over any states that are degenerate with them. Those within 0.3 eV can differ, since a flatter band nearby can outweigh that state.", "The empty d shell of Sr is projected on for the shares, and not for the counts.", "The d shell of Sr is wide enough to take in part of the neighbours' states, so its weight in the filled states can be too high.", "The remaining notes are on the crystal's structure and ground state.", "The gap in r²SCAN is typically 20 to 30% too narrow, by our tests."], "caution": "Some of these results are doubtful; see the notes after them.", "values": {"filled_shells": {"As 4s": {"electrons_per_atom": 0.6, "centre_eV": -9.12, "lower_mark_eV": -11.2, "upper_mark_eV": -7.3}, "As 4p": {"electrons_per_atom": 1.2, "centre_eV": -5.18, "lower_mark_eV": -6.8, "upper_mark_eV": -3.2}, "O 2p": {"electrons_per_atom": 5.0, "centre_eV": -2.63, "lower_mark_eV": -6.4, "upper_mark_eV": -0.8}}, "shares_within_0.3_eV_of_the_valence_band_top_percent": {"O 2p": 97, "As 4p": 1, "the rest": 1}, "shares_within_0.3_eV_of_the_conduction_band_bottom_percent": {"As 4s": 30, "O 2p": 28, "the rest": 41}, "shares_of_the_highest_filled_state_percent": {"O 2p": 98, "As 4p": 1, "the rest": 1}, "shares_of_the_lowest_empty_state_percent": {"As 4s": 29, "O 2p": 25, "the rest": 46}}, "structure": {"cell": {"a": 7.177, "b": 17.461, "c": 4.956, "beta": 131.12}, "sites": [["Sr", "4e", 0, 0.1477, 0.25], ["As", "4e", 0, 0.5346, 0.25], ["As", "4e", 0, 0.6906, 0.25], ["O", "8f", 0.1582, 0.2668, 0.6578], ["O", "8f", 0.1889, 0.4677, 0.621], ["O", "8f", 0.1931, 0.3829, 0.0587]], "relaxed_in": "r²SCAN", "starting_structure": "a guess, made by putting other elements into another crystal's structure, and relaxing or resizing it with learned potentials"}, "ground_state": {"method": "r²SCAN", "program": "our DFT code", "energy_above_hull_meV_per_atom": 40, "magnetic_order": "none"}, "notes_on_the_results": {"notes": ["The rest of the states lies in shells that aren't named, such as most elements' outer s, or in no orbital, as between the atoms. At the conduction-band bottom it is so large that the named shells are a poor description. Most metals' empty p shells aren't projected on, so their neighbours' counts and shares take in part of that weight.", "The remaining notes are on the crystal's structure and ground state.", "The crystal lies 40 meV per atom above another structure of this formula, one from the Materials Project in space group P6_3/mcm."]}, "run_times": {"this_property": ["Our DFT code, r²SCAN single point with density of states, 2 runs (18 atoms, 6×6×6 k-mesh, 12×12×12 k-mesh for the density of states): 42 to 50 s each on 16 vCPUs (AMD EPYC).", "Of these, the runs added for the analysis of the shells (methods run: r²SCAN) used 11 vCPU-minutes.", "Of these, the runs added for the analysis of the band edges (methods run: r²SCAN) used 13 vCPU-minutes.", "A calculation may also rest on runs that weren't added for it."]}}